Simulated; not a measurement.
{"property": "segregation of a dopant, solute or vacancy to a planar fault", "host": "Rh", "host_structure": "fcc", "fault": "intrinsic stacking fault on (1 1 1)", "guest": "As on a site of Rh", "series": ["Guests on sites of Rh at the intrinsic stacking fault on (1 1 1) in fcc Rh"], "definition": "A segregation energy is that of the cell with the guest at a site, less that with it at the reference, 12.1 Å from the fault's middle. A negative one means that the fault binds the guest.", "method": "r²SCAN, with plane waves and PAW, in a fixed periodic cell of 132 sites, in which the faults lie 24 Å apart and the guest 9.3 Å from its images. The learned potential PET-MAD, which knows no charge, relaxed 15 starts, with the guest or its neighbours pushed off each site. r²SCAN relaxed every atom, from each ideal site, keeping each start's symmetry. The plane waves faded out smoothly about a cutoff of 450 eV, with Gaussian smearing of 0.2 eV, and energies are taken to zero width. It was relaxed on 4×4×1 k-points, and its energy is on 7×7×2. The DFT code's search for lower electronic states ran on each final structure, on the coarser mesh, and included magnetic ones. PBEsol and RPBE repeated the main sites as single points on r²SCAN's structures, at 360 and 360 eV. The structures were scaled by 0.995 for PBEsol and 1.014 for RPBE, which brings the pure host to that functional's own volume. There is no spin–orbit coupling, and no vibration or temperature. Neighbours are listed out to 3.28 Å, or to 1.22 times the nearest one's distance if that is more.", "known_errors": "No segregation energy has been checked directly. The changes that they imply in an intrinsic fault's energy missed their check against four measured alloys of Cu and Ag, with 5 to 10% of solute: all fell, as measured, but the median error was 75% (8 mJ/m²), and the three of Cu fell too far. Wider or longer cells, or denser k-meshes, moved the energies of ten substitutional solutes in nonmagnetic elemental metals by 0.005 eV (5%) on average, and at most by 0.02. Larger cells weren't tried in compounds. A search with three times the starts and no symmetry changed one of 13 cases drawn at random, none of them an interstitial, by over 0.01 eV. That was Ni in TiN, by 0.06, which can leave its site in several directions. A metal's expansion is an estimate, corrected by the finer mesh's stress and a guessed stiffness, and can differ by 0.05 Å from its relaxed structure's.", "segregation_energy_on_the_site_nearest_the_fault's_middle_eV": {"r2SCAN": -0.112, "PBEsol": -0.117, "RPBE": -0.107}, "agreement": "The methods agree on the sign. They span 0.01, or 9% of their mean size.", "sites": [{"height_ang": -1.11, "segregation_energy_eV": {"r2SCAN": -0.112, "PBEsol": -0.117, "RPBE": -0.107}, "r2SCAN": {"without_the_guest": {"stacking": "hexagonal", "neighbours_ang": "9 Rh at 2.687, 3 Rh at 2.702", "bader_charge_e": -0.01}, "neighbours_ang": "3 Rh at 2.677, 6 Rh at 2.691, 3 Rh at 2.701", "move_off_the_site_ang": 0.02, "bader_charge_e": 0.12, "segregation_on_the_coarser_mesh_eV": -0.151}}, {"height_ang": -3.3, "segregation_energy_eV": {"r2SCAN": -0.037, "PBEsol": -0.034, "RPBE": -0.03}, "r2SCAN": {"without_the_guest": {"stacking": "cubic", "neighbours_ang": "6 Rh at 2.684, 6 Rh at 2.688", "bader_charge_e": 0.01}, "neighbours_ang": "3 Rh at 2.677, 6 Rh at 2.686, 3 Rh at 2.696", "move_off_the_site_ang": 0.01, "bader_charge_e": 0.13, "segregation_on_the_coarser_mesh_eV": -0.044}}, {"height_ang": -5.49, "segregation_energy_eV": {"r2SCAN": 0.013}, "r2SCAN": {"without_the_guest": {"stacking": "cubic", "neighbours_ang": "3 Rh at 2.683, 9 Rh at 2.688", "bader_charge_e": 0.0}, "neighbours_ang": "9 Rh at 2.687, 3 Rh at 2.696", "move_off_the_site_ang": 0.0, "bader_charge_e": 0.12, "segregation_on_the_coarser_mesh_eV": 0.038}}, {"height_ang": -9.88, "segregation_energy_eV": {"r2SCAN": -0.012}, "r2SCAN": {"without_the_guest": {"stacking": "cubic", "neighbours_ang": "12 Rh at 2.688", "bader_charge_e": 0.0}, "neighbours_ang": "6 Rh at 2.686, 6 Rh at 2.693", "move_off_the_site_ang": 0.0, "bader_charge_e": 0.12, "segregation_on_the_coarser_mesh_eV": 0.003}}, {"height_ang": 12.07, "role": "the reference", "stands_at_eV": 0.0, "r2SCAN": {"without_the_guest": {"stacking": "cubic", "neighbours_ang": "12 Rh at 2.688", "bader_charge_e": 0.0}, "neighbours_ang": "6 Rh at 2.687, 6 Rh at 2.693", "move_off_the_site_ang": 0.0, "bader_charge_e": 0.12}}], "change_in_the_fault's_energy_for_each_percent_of_those_sites_mJ_per_m2": {"about": "It's an estimate for dilute guests spread at random, with no segregation. One part sums the energies on the 6 atomic planes of Rh nearest the fault, and is uncertain by about 1.8, from the reference alone. The other is from the fault's own stress, as each per cent changes the lattice by +0.023%, taken as alike along all axes.", "r2SCAN": -7.3, "its_parts": {"from_the_sites": -7.0, "from_the_lattice": -0.4}}, "relaxation_volume_at_the_reference_from_the_cell's_pressure_r2SCAN_ang3": 1.0, "clean_fault_r2SCAN": {"energy_mJ_per_m2": 248, "expansion_along_the_normal_ang": 0.0, "volume_for_each_site_ang3": 13.73}, "perfect_crystal_r2SCAN": {"space_group": "Fm-3m (225)", "unstrained_cell_to_which_the_indices_refer": {"a_ang": 3.801, "b_ang": 3.801, "c_ang": 3.801, "alpha": 90.0, "beta": 90.0, "gamma": 90.0}, "bulk_modulus_at_fixed_shape_and_sites_GPa": 281}, "structures_r2SCAN": {"about": "The atoms are those nearest the guest, in Å from it, with z along the fault's normal.", "cell_ang": [[8.063, -4.655, 0.0], [0.0, 9.311, 0.0], [0.0, 0.0, 24.144]], "at_a_height_of_-1.11_ang": ["As 0.000 0.000 0.000", "Rh 1.350 0.779 2.177", "Rh 0.000 -1.558 2.177", "Rh -1.350 0.779 2.177", "Rh 1.337 2.335 -0.024", "Rh 2.690 -0.009 -0.024", "Rh -1.353 -2.325 -0.024", "Rh 1.353 -2.325 -0.024", "Rh -2.690 -0.009 -0.024", "Rh -1.337 2.335 -0.024", "Rh 1.343 0.776 -2.211", "Rh 0.000 -1.551 -2.211", "Rh -1.343 0.776 -2.211", "Rh -2.693 -1.555 2.196", "Rh 2.693 -1.555 2.196", "Rh 0.000 3.110 2.196", "Rh -2.690 -1.553 -2.218", "Rh 2.690 -1.553 -2.218", "Rh 0.000 3.106 -2.218", "Rh 0.000 0.000 4.375", "Rh 4.026 2.325 -0.019", "Rh 0.000 -4.649 -0.019", "Rh -4.026 2.325 -0.019", "Rh 2.688 3.102 2.191", "Rh 4.030 0.777 2.191", "Rh -1.342 -3.879 2.191", "Rh 1.342 -3.879 2.191", "Rh -4.030 0.777 2.191", "Rh -2.688 3.102 2.191", "Rh 1.341 -3.882 -2.214"], "at_the_reference": ["As 0.000 0.000 0.000", "Rh 1.344 2.327 0.000", "Rh 2.687 0.000 0.000", "Rh -1.344 -2.327 0.000", "Rh 1.344 -2.327 0.000", "Rh -2.687 0.000 0.000", "Rh -1.344 2.327 0.000", "Rh 1.344 0.776 -2.202", "Rh -1.344 -0.776 2.202", "Rh 1.344 -0.776 2.202", "Rh 0.000 -1.551 -2.202", "Rh 0.000 1.551 2.202", "Rh -1.344 0.776 -2.202", "Rh 2.689 1.553 2.196", "Rh -2.689 -1.553 -2.196", "Rh 0.000 -3.105 2.196", "Rh 2.689 -1.553 -2.196", "Rh -2.689 1.553 2.196", "Rh 0.000 3.105 -2.196", "Rh 4.032 2.328 0.000", "Rh 0.000 4.655 0.000", "Rh 4.032 -2.328 0.000", "Rh 2.693 -3.103 2.194", "Rh 1.341 -3.884 -2.194", "Rh -1.341 3.884 2.194", "Rh -2.693 3.103 -2.194", "Rh 1.342 0.775 4.394", "Rh -1.342 -0.775 -4.394", "Rh 0.000 -1.550 4.394", "Rh 1.342 -0.775 -4.394"]}, "run_times": ["r²SCAN relaxation of the perfect crystal, in the DFT code (1 atoms): 13 s on 8 vCPUs (AMD EPYC).", "r²SCAN relaxation of a fault, with single points of it and of the perfect crystal, in the DFT code (11 atoms): 267 s on 16 vCPUs (AMD EPYC).", "a search of a guest's sites and forms on the learned potential PET-MAD (132 atoms): 66 s on 16 vCPUs (AMD EPYC).", "r²SCAN runs of the wide cell without a guest, in the DFT code, 2 runs (132 atoms): 86 to 260 s each on 16 vCPUs (AMD EPYC).", "r²SCAN relaxation and single point of a guest at one site, in the DFT code, 5 runs (132 atoms): 1,405 to 2,466 s each on 16 vCPUs (AMD EPYC, Intel Xeon).", "PBEsol search for the perfect crystal's volume, in the DFT code (1 atoms): 7 s on 8 vCPUs (AMD EPYC).", "PBEsol single points on r²SCAN's structures, in the DFT code, 3 runs (132 atoms): 466 to 1,011 s each on 16 vCPUs (AMD EPYC, Intel Xeon).", "RPBE search for the perfect crystal's volume, in the DFT code (1 atoms): 8 s on 8 vCPUs (AMD EPYC).", "RPBE single points on r²SCAN's structures, in the DFT code, 3 runs (132 atoms): 523 to 1,081 s each on 16 vCPUs (AMD EPYC)."]}